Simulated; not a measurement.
{"property": "adsorption energy", "adsorbate": "iPrOH", "adsorbate_name": "isopropanol", "adsorbate_formula": "C3H8O", "surface": "bare θ-TaN(0001), ending in Ta", "series": ["Adsorption of water and the alcohols, ROH, on bare θ-TaN(0001), ending in Ta, changing the group R"], "definition": "The energy of the slab with one adsorbate, less those of the relaxed clean slab and the free adsorbate, so that a negative one means binding. It has no zero-point, thermal or spin–orbit term.", "method": "Plane-wave PAW DFT, with a dipole correction and Gaussian smearing of 0.2 eV, extrapolated to none. r²SCAN+rVV10 relaxed the slabs at a cutoff of 570 eV with a shifted 2×2 mesh, and their energies are single points with a shifted 3×3 mesh. rev-vdW-DF2 and vdW-DF2 each relaxed the lowest structure and its references again, with no search of its own (so a looser form may be lower in it) and with the slab scaled to its own lattice, at 510 eV (570 for vdW-DF2). The free adsorbate is in a box, at Γ with 0.01 eV of smearing, relaxed from a conformer that the learned potential OrbMol chose. The DFT code's cutoffs are the middle of a smooth edge, and its single points have its search for lower electronic states. The slab's runs have no spin.", "slab": "The slab was cut from the bulk crystal, with 7 atomic layers, and Ta outermost on both sides. The lowest 3 are held at the bulk's places. Its cell has 48 Ta and 36 N, and one adsorbate on one side, which is 1.12 per nm².", "search": "The learned potential PET-MAD with D3 and another learned potential proposed poses from 240 starts and 48 further moves. DFT took a few steps in 12 trials, and went on to relax 6. The search was for the whole molecule, and didn't look for its reactions, whose products may lie much lower. Starts were put in contact, so a barrier may lie between the gas and a structure here.", "known_errors": "Against 5 measured energies of small molecules on RuO₂, IrO₂ and TiN, r²SCAN+rVV10 failed our check. It missed them by 0.47 eV on average (41% of their mean), mostly binding too strongly. The other methods' errors in the energies were 31% in rev-vdW-DF2, 17% in vdW-DF2 and 36% in RPBE. Against the RPA on its own structures, on Cu, Ru, Mo and TiN, r²SCAN+rVV10 bound molecules more strongly by 0.42 eV on average (44%, in 38 cases), and atoms and radicals by 0.45 eV (12%, in 17). rev-vdW-DF2 did so by 21% and 13%. In 70 random cases, two searches that were at least as thorough as this one differed by over 0.05 eV in five (by up to 1.2 eV, or about 50%), and in a sixth only one of them found a minimum with the molecule whole. So a lower structure is missed in a few per cent or more. In 25 cases, 1.3 to 2 times the area moved the energy by 0.02 eV on average (1%), and 0.19 at most. On ten metallic faces two more held layers moved CO's and O's energies by 0.06 eV on average (2%), and by 0.13 at most.", "notes": ["θ-TaN has the structure of WC, and isn't the usual hexagonal phase, ε. Barrier films are mostly cubic or amorphous.", "The energies here count from a higher, metastable form."], "adsorption_energy_eV": {"r²SCAN+rVV10": -1.3, "rev-vdW-DF2": -1.13, "vdW-DF2": -0.93}, "agreement": "The 3 functionals agree on the sign. They span 0.37 eV, or 28% of r²SCAN+rVV10's value.", "lower_product_from_another_start": {"about": "So in r²SCAN+rVV10 the whole adsorbate is at best metastable. The barrier to this wasn't calculated and may be high, and other products may lie lower.", "binding": "It is split into C3H7O (bonded to the surface's Ta) and H (bonded to the surface's Ta). Within the adsorbate 1 O–H bond opened.", "energy_from_the_same_zero_eV": {"r²SCAN+rVV10": -4.67, "rev-vdW-DF2": -4.2, "vdW-DF2": -3.79}}, "log10_of_the_desorption_rate_per_s": {"about": "Only an estimate, which takes the binding energy for the barrier. Its prefactor of 1e16 per second is assumed, and could be off by two or three powers of ten. Each 0.1 eV of error in the energy is about another, and r²SCAN+rVV10 mostly binds too strongly, so the true rate is probably higher, and may lie outside the range. A reaction may come first.", "150 °C": {"r²SCAN+rVV10": 1, "range_over_the_functionals": [1, 5]}, "300 °C": {"r²SCAN+rVV10": 5, "range_over_the_functionals": [5, 8]}}, "in_r²SCAN+rVV10": {"geometry": {"about": "A bond here is a distance within 0.4 Å of the sum of two covalent radii, or 0.3 Å with H.", "binding": "Its O is bonded to 1 Ta of the surface.", "bonds_to_the_surface": {"adsorbate O (which had bonds to 1 C and 1 H) to surface Ta (which had 3 N among its neighbours)": {"ang": [2.17], "bond_index_ICOBI": [0.42]}}, "height_of_its_lowest_O_over_the_outermost_Ta_ang": 2.25, "its_most_changed_bonds_free_and_adsorbed_ang": {"C–O": [[1.432, 1.473]], "C–C": [[1.519, 1.509], [1.513, 1.509]]}, "angles_free_and_adsorbed_deg": {"at its bonded O": [[108.0], [111.8]]}, "largest_move_in_the_slab_but_for_H_ang": {"Ta": 0.1}, "shortest_distance_to_its_periodic_images_ang": 6.02}, "parts_of_the_energy_eV": {"straining_the_slab": 0.11, "straining_the_adsorbate": 0.08, "between_its_periodic_images_without_the_slab": 0.0, "joining_the_two_in_those_shapes": -1.49}, "rVV10's_term_within_the_whole_eV": -0.34, "bader_charges_e": {"net_on_the_adsorbate's_atoms": -0.02, "at_its_closest_bonds_before_and_after": {"adsorbate O (which had bonds to 1 C and 1 H)": [-1.11, -1.2], "surface Ta (which had 3 N among its neighbours)": [0.79, 0.97]}}, "dipole_of_the_free_adsorbate_debye": 1.6, "work_function_clean_and_covered_eV": [5.23, 3.83], "d_band_centre_of_the_clean_site_from_the_fermi_level_eV": {"Ta": 1.42}, "structure": {"about": "In Å, from the slab's nearest atom, with z along the outward normal.", "cell_ang": [[10.15, 0.0, 0.0], [-5.075, 8.79, 0.0], [0.0, 0.0, 30.0]], "adsorbate": ["C 1.40 1.02 3.98", "C 0.09 0.91 3.24", "C -1.10 0.50 4.08", "O 0.25 -0.06 2.15", "H 2.21 1.31 3.31", "H 1.32 1.78 4.77", "H 1.66 0.07 4.45", "H -0.12 1.84 2.70", "H -1.99 0.43 3.46", "H -0.92 -0.46 4.57", "H -1.27 1.25 4.86", "H 0.37 -0.96 2.49"], "nearest_atoms_of_the_slab": ["Ta 0.00 0.00 0.00", "Ta 0.00 2.95 -0.12", "Ta 0.01 -2.97 -0.12", "Ta 2.55 -1.50 -0.11", "Ta 2.55 1.48 -0.11", "Ta -2.55 1.46 -0.11", "Ta -2.55 -1.47 -0.11", "N 0.84 -1.47 -1.55", "N 0.84 1.45 -1.56", "N -1.68 -0.01 -1.56"]}}, "as_the_other_functionals_relaxed_it": {"rev-vdW-DF2": {"lattice_longer_by_percent": 0.3, "bond_from_its_O_to_Ta_ang": 2.18}, "vdW-DF2": {"lattice_longer_by_percent": 2.7, "bond_from_its_O_to_Ta_ang": 2.25}}, "orbital_levels_from_the_vacuum_eV": {"about": "An empty level within 1.2 eV of the vacuum is left out.", "r²SCAN+rVV10": {"free_adsorbate": {"highest_filled": -6.49}}}, "runs_below": "They are those on the slab with its adsorbate, and any that ran out of memory. The references' had like inputs, and are left out with their warnings. The first steps were stopped after six on purpose, which the DFT code can call a failure.", "run_times": ["relaxations with a learned potential, and not DFT (96 atoms): 39 s on one shared H100.", "search for poses with the learned potential PET-MAD-S 1.6.0 and D3 (96 atoms): 924 s on 16 vCPUs (AMD EPYC).", "r²SCAN+rVV10 first steps from several poses in the DFT code, 4 runs (96 atoms): 544 to 2,598 s each on 8 vCPUs (AMD EPYC, Intel Xeon).", "r²SCAN+rVV10 relaxation, 6 runs (96 atoms): 197 to 1,823 s each on 8 vCPUs (AMD EPYC, Intel Xeon).", "run in the DFT code that needed more memory, 3 runs: 762 to 1,285 s each on 8 vCPUs (AMD EPYC, Intel Xeon).", "r²SCAN+rVV10 single point, 2 runs (96 atoms): 1,485 to 1,699 s each on 16 vCPUs (Intel Xeon).", "r²SCAN+rVV10 single point, 2 runs (96 atoms): 1,129 to 2,388 s each on 8 vCPUs (Intel Xeon).", "rev-vdW-DF2 relaxation, 2 runs (96 atoms): 453 to 590 s each on 8 vCPUs (AMD EPYC).", "rev-vdW-DF2 single point, 2 runs (96 atoms): 136 to 202 s each on 8 vCPUs (AMD EPYC).", "vdW-DF2 relaxation, 2 runs (96 atoms): 560 to 2,898 s each on 8 vCPUs (AMD EPYC, Intel Xeon).", "vdW-DF2 single point, 2 runs (96 atoms): 251 to 567 s each on 8 vCPUs (AMD EPYC, Intel Xeon)."]}